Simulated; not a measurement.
{"material": "amorphous SiO₂/largely crystalline HfO₂ with an oxide layer of 75% Tm and 25% Po", "family": "dipole layers between amorphous silica and largely crystalline hafnia", "design": {"dopant": "Po", "codopant": "Tm", "share": 75}, "added_cations_1e14_per_cm2": {"Po": 1.81, "Tm": 5.44}, "method": "Learned potentials made this structure. NEP89 quenched the two films, and PET-MAD relaxed them, and then, with every mass set to 25 u, melted the middle of the stack at 5000 K, held it at 3200 K for 4.5 ps, cooled it to 1400 K in 9 ps and then to 100 K, and relaxed it. r²SCAN in our DFT code at 500 eV (PAW, Γ point, dipole correction) then relaxed it for up to 12 steps, towards 0.12 eV/Å. Atoms tagged 0 stayed where the potentials put them, and those tagged 2 moved as one body. The undoped stacks' and crystalline oxides' values were calculated beforehand in our DFT code, with the same PAW files. A threshold shift is the vacuum step of a blank, which is the same stack with a layer of HfO₂, less this stack's. The learned potential is poor for open 4f shells, so it melted Lu in place of Tm, and only the DFT relaxation tells the two apart. There Tm is trivalent, with its 4f electrons held in the core, so their levels are left out of the gap.", "check_against_measurements": "This method missed its check: for six elements, differences between mean shifts were 0.32 V off, where 0.25 was allowed and predicting no change gives 0.44. That supports a large change's direction, and not its size. The other quantities are unchecked. No measured shift was compared for Po. No measured shift was compared for Tm.", "limits": "There is no silicon channel, gate metal or fixed charge, and the layer was put at the interface by hand. The potentials have no explicit long-range electrostatics. PET-MAD's energies favour large dipoles more than r²SCAN's do, so it probably exaggerates differences between layers. The slab's free faces can set its gap. The melt's height is fixed by an assumed volume for each oxide, which the added thickness mostly repeats.", "note": "This is one small glass. Its step scatters from glass to glass by 0.6 to 1.2 V, depending on the layer, so only the mean of many is a prediction. A state's shares are as our DFT code divides it among the atoms, and another division would give other shares.", "caution": "Some of these results are doubtful; see the notes after them.", "zero_of_the_shifts": "The blank only adds HfO₂ to HfO₂, which should shift nothing, yet its vacuum step lies 0.26 ± 0.05 V from that of the stack with no layer, for an unknown cause. So the zero of these shifts is unsure by about that much, and those from the blank were mostly more negative than the measured ones.", "threshold_shift_of_all_cells_V": {"mean": -0.529, "standard_error": 0.073, "cells": 125, "mean_from_the_stack_with_no_layer": -0.262}, "r2SCAN": {"vacuum_step_hafnia_less_silica_eV": -1.49, "slab_gap_eV": 2.397, "highest_filled_state_shares": {"Si": 0.03, "O": 0.95, "Hf": 0.01, "Tm": 0.01, "Po": 0.0}, "lowest_empty_state_shares": {"Si": 0.01, "O": 0.48, "Hf": 0.02, "Tm": 0.03, "Po": 0.46}, "threshold_shift_V": -0.592, "largest_force_left_eV_per_angstrom": 0.45, "dopants": {"Po": {"effective_coordination_number": 3.34, "oxygen_bond_angstrom": 2.056, "share_of_its_oxygens_on_Si": 0.57, "share_of_its_oxygens_on_Hf": 0.29}, "Tm": {"effective_coordination_number": 4.94, "oxygen_bond_angstrom": 2.174, "share_of_its_oxygens_on_Si": 0.52, "share_of_its_oxygens_on_Hf": 0.67}}, "Si_O_Si_bridges": 37, "oxygens_on_one_Si": 22, "O_O_bonds": 0}, "structure_from_the_learned_potentials": {"cell_angstrom": [10.5, 10.5, 29.0], "elements": "Si Si Si O O Si O Si O O O O O Si O Si O Si O O O Si O O Si O O O O O Si Si Si O Si Si O Si O O O O Si O Si O O O O O Si Si O O O Si Si O O O Si O O Si O O O O O O O O Hf O O O Hf O O O O O O O O O O O Hf Hf O O O O Hf O Hf Hf Hf Hf Hf O O O O Hf O Hf O Hf Hf O O O O Hf O O Hf O Hf Hf Hf O O Hf Hf O Hf Hf O O O O Hf O O O O O O O O O O Tm Tm O O O O Po O Tm O O Po O Tm O Tm O Tm O O", "tags": "100000100111101010100010000011111100110000011010001111111110111101101000122212212212222111111221112121211212122211211122211221112212212111221221111111111111111111111", "positions_angstrom": [[4.779, 6.008, 11.66], [4.351, 6.326, 8.723], [2.448, 8.462, 7.874], [2.838, 4.144, 6.034], [7.627, 9.33, 5.176], [5.653, 1.527, 7.624], [5.147, 0.771, 8.931], [7.677, 0.293, 5.871], [6.146, 0.677, 6.304], [8.17, 1.207, 17.056], [8.58, 10.108, 11.66], [3.96, 6.257, 10.266], [5.226, 7.45, 12.226], [7.079, 5.138, 5.977], [9.008, 7.907, 12.796], [1.261, 4.443, 6.284], [1.92, 3.363, 13.127], [0.442, 7.311, 6.225], [4.402, 2.225, 14.589], [1.574, 8.473, 6.491], [0.241, 3.421, 5.483], [9.214, 2.897, 5.799], [7.574, 1.992, 12.169], [8.537, 1.519, 5.14], [8.112, 7.9, 5.806], [5.745, 7.101, 8.565], [7.882, 7.853, 7.427], [10.353, 6.924, 7.676], [9.826, 3.87, 9.902], [0.63, 9.381, 12.108], [0.176, 7.456, 9.208], [9.64, 8.891, 11.663], [7.602, 2.726, 16.701], [0.674, 6.128, 9.94], [7.291, 6.694, 8.417], [4.309, 4.074, 6.713], [6.217, 2.936, 17.555], [7.205, 10.435, 16.788], [3.362, 9.729, 8.222], [4.557, 2.524, 7.025], [8.149, 4.062, 5.415], [8.451, 0.153, 7.289], [8.473, 1.536, 8.157], [9.656, 8.258, 10.172], [3.898, 10.459, 9.556], [7.405, 5.312, 7.568], [1.41, 8.475, 9.103], [3.285, 7.091, 7.789], [7.002, 2.208, 8.227], [9.685, 7.836, 5.372], [4.627, 8.97, 12.107], [8.714, 1.18, 11.332], [7.981, 6.301, 9.836], [1.823, 4.042, 10.698], [1.178, 5.922, 12.678], [3.803, 7.821, 19.073], [1.839, 9.603, 13.215], [8.864, 1.277, 9.707], [3.13, 8.792, 12.735], [4.376, 4.826, 8.147], [2.142, 4.748, 12.27], [6.039, 5.025, 11.556], [0.382, 1.862, 15.236], [0.697, 4.579, 9.525], [0.984, 4.418, 7.904], [2.819, 0.903, 10.23], [4.468, 9.302, 10.526], [9.368, 2.627, 7.397], [10.077, 1.768, 12.011], [7.318, 6.586, 5.242], [1.026, 5.926, 5.646], [5.529, 4.662, 5.787], [7.01, 10.16, 19.87], [3.744, 6.337, 22.037], [6.231, 1.091, 23.796], [3.744, 9.837, 22.039], [0.531, 10.414, 15.887], [6.273, 6.338, 21.84], [1.026, 6.333, 21.861], [7.639, 1.679, 19.798], [6.23, 4.589, 23.794], [3.431, 1.084, 23.857], [10.379, 1.356, 20.223], [8.671, 8.085, 23.86], [0.985, 4.584, 23.817], [6.231, 8.094, 23.79], [9.0, 2.83, 22.045], [10.156, 4.547, 20.308], [9.098, 3.096, 19.401], [0.47, 9.918, 19.609], [8.89, 9.921, 19.231], [10.295, 7.978, 20.114], [6.132, 10.381, 18.027], [6.273, 9.844, 21.836], [2.282, 6.334, 23.44], [8.781, 4.634, 12.541], [0.933, 6.171, 19.608], [2.508, 2.277, 14.94], [10.118, 1.082, 22.34], [0.316, 4.486, 16.874], [7.524, 9.836, 23.424], [6.834, 6.58, 17.563], [1.027, 9.836, 21.859], [3.676, 5.197, 12.531], [8.802, 3.621, 17.387], [2.282, 2.833, 23.44], [5.028, 4.59, 20.192], [10.115, 4.582, 22.342], [1.423, 9.122, 14.694], [7.523, 6.335, 23.427], [2.282, 9.835, 23.441], [9.0, 9.833, 22.043], [0.272, 9.376, 17.662], [6.558, 7.5, 14.783], [6.275, 2.834, 21.837], [1.784, 2.549, 19.854], [2.262, 4.536, 19.862], [5.197, 0.958, 20.198], [7.523, 2.832, 23.426], [3.431, 8.084, 23.856], [4.862, 4.587, 22.321], [5.877, 2.822, 19.61], [6.36, 6.156, 19.623], [1.028, 2.829, 21.858], [3.746, 2.836, 22.041], [8.967, 7.956, 18.275], [8.29, 8.639, 14.649], [2.184, 0.521, 19.381], [4.861, 8.088, 22.318], [4.863, 1.087, 22.32], [2.241, 3.791, 16.278], [0.987, 8.086, 23.817], [8.669, 4.582, 23.858], [1.674, 5.781, 17.711], [10.116, 8.085, 22.342], [7.468, 4.409, 19.636], [4.963, 8.075, 20.197], [2.308, 7.768, 19.631], [0.987, 1.086, 23.817], [8.673, 1.081, 23.859], [7.483, 7.918, 19.667], [9.001, 6.334, 22.048], [3.43, 4.586, 23.855], [3.958, 8.808, 17.796], [4.442, 6.386, 18.474], [9.91, 6.104, 13.659], [6.061, 1.333, 13.798], [0.527, 3.01, 18.358], [9.844, 6.153, 18.193], [9.448, 7.326, 15.384], [9.36, 10.292, 14.767], [7.87, 4.388, 10.756], [6.559, 10.418, 15.331], [9.391, 2.737, 13.941], [7.539, 2.758, 15.085], [7.988, 9.009, 16.813], [5.367, 7.287, 16.333], [3.7, 2.587, 18.803], [3.823, 0.507, 18.014], [5.482, 10.092, 12.824], [1.624, 1.865, 11.56], [2.139, 0.712, 13.288], [3.373, 4.554, 18.02], [2.486, 0.758, 16.362], [10.137, 4.489, 15.023]]}, "structure_after_r2SCAN": {"cell_angstrom": [10.5, 10.5, 29.0], "elements": "Si Si Si O O Si O Si O O O O O Si O Si O Si O O O Si O O Si O O O O O Si Si Si O Si Si O Si O O O O Si O Si O O O O O Si Si O O O Si Si O O O Si O O Si O O O O O O O O Hf O O O Hf O O O O O O O O O O O Hf Hf O O O O Hf O Hf Hf Hf Hf Hf O O O O Hf O Hf O Hf Hf O O O O Hf O O Hf O Hf Hf Hf O O Hf Hf O Hf Hf O O O O Hf O O O O O O O O O O Tm Tm O O O O Po O Tm O O Po O Tm O Tm O Tm O O", "tags": "100000100111101010100010000011111100110000011010001111111110111101101000122212212212222111111221112121211212122211211122211221112212212111221221111111111111111111111", "positions_angstrom": [[4.714, 5.89, 11.622], [4.351, 6.326, 8.723], [2.448, 8.462, 7.874], [2.838, 4.144, 6.034], [7.627, 9.33, 5.176], [5.653, 1.527, 7.624], [5.195, 0.728, 8.931], [7.677, 0.293, 5.871], [6.146, 0.677, 6.304], [7.856, 1.087, 16.874], [8.392, 10.044, 11.553], [3.901, 6.205, 10.247], [5.137, 7.332, 12.212], [7.079, 5.138, 5.977], [8.839, 7.844, 12.658], [1.261, 4.443, 6.284], [1.774, 3.24, 13.014], [0.442, 7.311, 6.225], [4.204, 2.115, 14.414], [1.574, 8.473, 6.491], [0.241, 3.421, 5.483], [9.214, 2.897, 5.799], [7.452, 1.992, 11.981], [8.537, 1.519, 5.14], [8.112, 7.9, 5.806], [5.745, 7.101, 8.565], [7.882, 7.853, 7.427], [10.353, 6.924, 7.676], [9.834, 3.802, 9.908], [0.491, 9.269, 11.853], [0.151, 7.462, 9.186], [9.457, 8.828, 11.516], [7.314, 2.609, 16.47], [0.56, 6.126, 9.963], [7.291, 6.694, 8.417], [4.309, 4.074, 6.713], [5.909, 2.801, 17.292], [6.878, 10.331, 16.566], [3.362, 9.729, 8.222], [4.557, 2.524, 7.025], [8.149, 4.062, 5.415], [8.451, 0.153, 7.289], [8.473, 1.536, 8.157], [9.514, 8.276, 9.997], [3.95, 10.402, 9.553], [7.405, 5.312, 7.568], [1.413, 8.45, 9.115], [3.285, 7.091, 7.789], [7.002, 2.208, 8.227], [9.685, 7.836, 5.372], [4.545, 8.847, 12.029], [8.613, 1.111, 11.268], [7.96, 6.286, 9.838], [1.81, 4.037, 10.637], [1.14, 5.846, 12.67], [3.61, 7.446, 18.733], [1.646, 9.469, 13.011], [8.901, 1.239, 9.675], [3.026, 8.75, 12.628], [4.376, 4.826, 8.147], [2.075, 4.658, 12.234], [5.986, 4.934, 11.475], [0.112, 1.777, 15.177], [0.662, 4.585, 9.508], [0.984, 4.418, 7.904], [2.934, 0.866, 10.304], [4.449, 9.15, 10.438], [9.368, 2.627, 7.397], [9.95, 1.641, 12.006], [7.318, 6.586, 5.242], [1.026, 5.926, 5.646], [5.529, 4.662, 5.787], [6.658, 9.702, 19.548], [3.409, 5.966, 21.711], [5.896, 0.72, 23.47], [3.409, 9.465, 21.713], [0.246, 10.243, 15.641], [5.939, 5.966, 21.513], [0.692, 5.962, 21.534], [7.309, 1.265, 19.535], [5.896, 4.217, 23.467], [3.097, 0.712, 23.531], [10.041, 0.98, 19.922], [8.336, 7.714, 23.533], [0.651, 4.212, 23.49], [5.896, 7.722, 23.463], [8.666, 2.459, 21.719], [9.85, 4.168, 19.968], [8.814, 2.664, 19.118], [0.093, 9.554, 19.291], [8.545, 9.54, 18.895], [10.023, 7.622, 19.778], [5.761, 10.204, 17.741], [5.938, 9.473, 21.509], [1.948, 5.963, 23.114], [8.727, 4.638, 12.461], [0.638, 5.836, 19.299], [2.312, 2.026, 14.733], [9.784, 0.711, 22.014], [0.142, 4.101, 16.653], [7.189, 9.464, 23.098], [6.622, 6.226, 17.174], [0.693, 9.464, 21.533], [3.628, 5.047, 12.493], [8.55, 3.43, 17.154], [1.948, 2.461, 23.113], [4.735, 4.189, 19.864], [9.781, 4.21, 22.016], [1.045, 8.906, 14.405], [7.189, 5.964, 23.1], [1.948, 9.463, 23.114], [8.666, 9.462, 21.717], [-0.059, 9.083, 17.311], [6.004, 7.739, 14.686], [5.941, 2.462, 21.511], [1.488, 2.157, 19.574], [1.951, 4.134, 19.6], [4.838, 0.564, 19.909], [7.189, 2.46, 23.1], [3.096, 7.713, 23.53], [4.527, 4.215, 21.994], [5.581, 2.401, 19.337], [6.196, 5.729, 19.332], [0.693, 2.457, 21.531], [3.412, 2.464, 21.715], [8.694, 7.631, 17.749], [7.876, 8.629, 14.427], [1.837, 0.11, 19.063], [4.526, 7.717, 21.992], [4.529, 0.715, 21.994], [2.086, 3.48, 16.094], [0.652, 7.714, 23.491], [8.335, 4.21, 23.531], [1.48, 5.422, 17.474], [9.782, 7.713, 22.016], [7.203, 3.999, 19.397], [4.681, 7.929, 19.848], [2.098, 7.402, 19.221], [0.653, 0.715, 23.491], [8.339, 0.71, 23.532], [7.202, 7.513, 19.262], [8.666, 5.963, 21.721], [3.095, 4.215, 23.529], [3.865, 8.279, 17.307], [4.294, 6.012, 18.264], [9.836, 6.13, 13.632], [5.883, 1.326, 13.552], [0.237, 2.559, 18.079], [9.634, 5.844, 17.838], [8.946, 7.258, 15.32], [9.058, 10.188, 14.506], [7.841, 4.37, 10.676], [6.347, 10.428, 15.075], [9.21, 2.711, 13.797], [7.289, 2.691, 14.857], [7.619, 8.906, 16.553], [5.051, 6.779, 16.058], [3.395, 2.155, 18.514], [3.499, 0.114, 17.756], [5.458, 9.97, 12.676], [1.474, 1.826, 11.379], [1.865, 0.586, 13.138], [3.185, 4.18, 17.863], [2.238, 0.423, 16.062], [9.967, 4.424, 14.854]]}, "notes_on_the_results": {"known_limit": "Where our DFT code holds a lanthanide's 4f shell in the core, it uses pslibrary's PAW files with an added f projector. That projector was set by agreement with VASP, so a repeat in VASP isn't wholly independent. "}, "run_times": ["melt and quench of 2 cells with the learned potential PET-MAD, 64 runs (165 atoms): 2,279 to 7,648 s each on 4 vCPUs (AMD EPYC, Intel Xeon).", "r²SCAN relaxation in our DFT code, 127 runs (165 atoms): 363 to 1,879 s each on 16 vCPUs (AMD EPYC, Intel Xeon).", "HSE06 single point in our DFT code, 4 runs (165 atoms): 775 to 1,304 s each on 16 vCPUs (AMD EPYC, Intel Xeon)."]}